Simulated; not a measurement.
{"title": "First ligand exchange, on hydroxylated bixbyite In₂O₃(111), with 3.4 bridging OH per nm²: Si₂Cl₆ binds at O–H and loses Cl as HCl", "sort": "first ligand exchange", "process": "Steps of this sort occur in a precursor's half-cycle of atomic layer deposition. These molecules and this surface are one of many combinations that were calculated for comparison, and need not be a working process.", "equation": "O–H* + Si₂Cl₆ → O–Si(SiCl₃)Cl₂* + HCl", "notation": "A star marks what is bound to the surface. SiCl₃ is trichlorosilyl.", "surface": "hydroxylated bixbyite In₂O₃(111), with 3.4 bridging OH per nm²", "molecules": ["Si₂Cl₆, hexachlorodisilane (HCDS)", "HCl, hydrogen chloride"], "series": [{"series": "on several surfaces: Si₂Cl₆ binds at X–H and loses Cl as HCl", "what_changes": "the surface", "here": "hydroxylated bixbyite In₂O₃(111), with 3.4 bridging OH per nm²"}, {"series": "on hydroxylated bixbyite In₂O₃(111), with 3.4 bridging OH per nm²: a precursor of Si binds at O–H and loses Cl as HCl", "what_changes": "the rest of the precursor", "here": "Si₂Cl₆"}], "method": {"slab": "The slab was cut from the bulk crystal, with 3 trilayers, of which the lowest is held. Water was split on it, at places that were sought with the learned potential PET-MAD and ranked in r²SCAN+rVV10. Its back has the same ending, which is held too. The cell has r²SCAN+rVV10's own lattice constants. For this record DFT relaxed all but the 49 held atoms of the slab's 138 (In₄₈H₁₂O₇₈), in a periodic cell of 14.32 by 14.32 Å at 120° (1.78 nm²) that is 27.5 Å high.", "dft": "Plane-wave PAW DFT in our DFT code, with a cutoff of 540 eV (around which the plane waves fade out), the Γ point alone, Gaussian smearing of 0.01 eV and a dipole correction. Each gas is one molecule in a box, at the same cutoff. Structures were converged on r²SCAN+rVV10's own forces, to 0.03 eV/Å unless a doubt says otherwise, by our optimiser, in which a learned potential only chooses the next point. Each energy is then a single point with a search for lower electronic states, magnetic ones included. The values in HSE06-D3(BJ), rev-vdW-DF2, RPBE and ωB97M-V are such single points on r²SCAN+rVV10's structures, and not those methods' own minima or saddles. RPBE has no dispersion term, so can put a state that dispersion binds, as it does a large adsorbed molecule, far too high.", "search": "Paths were searched with the potential PET-MAD (PET-MAD-S 1.6, learned from r²SCAN without spin), with D3(BJ) added. From 18 choices of reacting atoms it relaxed 209 poses with the bonds half made, tried to climb from 33 of them to saddles, and drove the bonds from 20 other starts, and found 6 paths, repeats included. The choices were of these sorts: at an OH bonded to two In, with that group's own hydrogen; at an OH bonded to three In, with that group's own hydrogen; at an OH bonded to three In, with the proton of a neighbour, an OH bonded to three In; at an OH bonded to three In, with the proton of a neighbour, an OH bonded to two In; at an OH bonded to two In, with the proton of a neighbour, an OH bonded to three In; at an O atom bonded to three In, with the proton of a neighbour, an OH bonded to two In. A second learned potential made 164 further searches for saddles and relaxed 200 poses of the adsorbed gas. 4 of the lowest paths were then tried in DFT. The record gives one that runs downhill from the gas if there is one, and otherwise the lowest, preferring those without side reactions. Each saddle has a negative curvature in DFT, and was followed down on both sides. A lower path, or another reaction altogether, may exist. Any barrier between the gas and the path's start wasn't searched for in DFT.", "zero_point_terms": "They are harmonic, from the vibrations of 16 atoms at and around the reacting bonds, with all the others held. Each is for r²SCAN+rVV10's own states, and needn't suit a method whose value is between others. ", "warnings": "The optimiser's points go through the program's interface for dynamics, which can warn of a trajectory's energy whenever the search jumps to an unrelated structure. A real change of electronic state at a given structure shows against its single point, and is then listed as a doubt."}, "known_errors": ["This sort of step missed our check against measurements. Against 4 measured apparent activation energies, of silanes with silica's OH and of water with Al–CH₃, with zero-point terms added, r²SCAN+rVV10 was off by 0.27 eV on average (31% of their mean size), and too low in 2. On the same structures the error was 0.26 eV (30%) in HSE06-D3(BJ), 0.28 eV (33%) in rev-vdW-DF2, 0.48 eV (56%) in RPBE. Of 5 differences over 0.3 eV between those cases, r²SCAN+rVV10 had the right sign in 3, and was off by 0.45 eV (55%) on average. One reference was measured in supercritical CO₂, and one is our slope through two measured rates. No barrier of a metal precursor, or on a nitride, was checked. As a rough test of energies, one molecule's ligand exchanges in r²SCAN+rVV10 released this share of a whole cycle's measured heat, which includes the film's condensation: 72% for Al₂O₃.", "In 97 random steps of this kind, searched with one potential, a second search with twice the tries found a path more than 0.1 eV lower, or one with no barrier, in 16, where barriers averaged 0.9 eV. Three slower ones hadn't ended, and neither search can find a mechanism that wasn't among its routes.", "On our structures, mostly of non-metals, VASP's single points repeated 133 of r²SCAN+rVV10's barriers to 0.008 eV on average (1% of their mean size), and 159 reaction energies to 0.012 eV (1%). A finer k-mesh moved such values by under 0.01 eV on average (under 1%), and by 0.17 eV at most.", "Energies are electronic ones, extrapolated to no smearing, with no zero-point, thermal or entropy terms and no spin–orbit coupling. They hold for this slab and coverage, and the slab's size wasn't varied for this case."], "doubts": ["Some of these results are doubtful; see the notes after them."], "reacting_bonds": {"site_and_mechanism": "at an OH bonded to two In, with the proton of a neighbour, an OH bonded to three In", "bonds_to_form": ["H134–Cl144", "Si139–O130"], "bonds_to_break": ["O128–H134", "Si139–Cl144"], "pairs_that_the_search_drew_together": ["H138–O128"], "bonds_free_to_break_or_stay": ["O130–H138"]}, "outcome": "Two saddles were found on the path. After that the atoms had to be dragged into the product's bonding, and fell out of it when they were let go, so the path's end is no minimum.", "values": [{"quantity": "barrier"}, {"quantity": "saddle's energy from the gas"}, {"quantity": "largest rise", "definition": "Each method's own largest rise from one state to a later one, between the reactants and the products, among the states that it calculated. In r²SCAN+rVV10 it's from the adsorbed complex to saddle 2.", "eV": {"r²SCAN+rVV10": 0.86, "HSE06-D3(BJ)": 0.9, "rev-vdW-DF2": 0.8, "RPBE": 0.83, "ωB97M-V": 0.98}, "agreement": "The slab's 4 methods with dispersion span 0.18 eV, or 21% of r²SCAN+rVV10's value.", "zero_point_term_to_add_eV": {"r²SCAN+rVV10": -0.03}}, {"quantity": "adsorption energy", "definition": "The energy of the adsorbed complex less that of the reactants apart. It's negative where the gas binds. The value includes a change of the surface's own, in which In113–O126 parted. Places near the reacting sites were searched, and DFT also began from the lowest pose of a separate search over the whole face.", "eV": {"r²SCAN+rVV10": -1.97, "HSE06-D3(BJ)": -2.24, "rev-vdW-DF2": -1.56, "RPBE": 0.14, "ωB97M-V": -2.05}, "agreement": "The slab's 4 methods with dispersion agree on the sign, and span 0.68 eV, or 35% of r²SCAN+rVV10's value. RPBE, without dispersion, has the opposite sign to r²SCAN+rVV10.", "zero_point_term_to_add_eV": {"r²SCAN+rVV10": 0.03}}, {"quantity": "reaction energy", "definition": "The energy of the products apart less that of the reactants apart. It's negative where the step releases energy. The surface after was relaxed from this path's end, and may not be in its lowest form.", "eV": {"r²SCAN+rVV10": -1.15, "HSE06-D3(BJ)": -1.35, "rev-vdW-DF2": -0.94, "RPBE": 0.05, "ωB97M-V": -1.23}, "agreement": "The slab's 4 methods with dispersion agree on the sign, and span 0.41 eV, or 36% of r²SCAN+rVV10's value. RPBE, without dispersion, has the opposite sign to r²SCAN+rVV10.", "zero_point_term_to_add_eV": {"r²SCAN+rVV10": -0.1}}, {"quantity": "reaction energy to the lowest product found", "definition": "The same equation's energy, to the lowest product of a separate search over sites and conformers, which a learned potential proposed and DFT relaxed. No path to that product was calculated. This case's series take this value. Its route or site, before it relaxed: at an OH bonded to three In, with the proton of a neighbour, an OH bonded to two In. In it O128 is bonded to Si139, In108, In105 and In115; O130 is bonded to H134, Si139 and In115; H134 is bonded to O130; Si139 is bonded to O128, O130, Cl145, Cl146 and Si141. It's the lower of the two in r²SCAN+rVV10, but in RPBE the product of the plain reaction energy lies lower.", "eV": {"r²SCAN+rVV10": -1.22, "HSE06-D3(BJ)": -1.55, "rev-vdW-DF2": -0.97, "RPBE": 0.34, "ωB97M-V": -1.35}, "agreement": "The slab's 4 methods with dispersion agree on the sign, and span 0.58 eV, or 48% of r²SCAN+rVV10's value. RPBE, without dispersion, has the opposite sign to r²SCAN+rVV10."}], "notes": ["Where two minima follow each other on the path, the saddle between them wasn't located. They can differ in conformation or in bonding."], "states": {"about": "All of these are r²SCAN+rVV10's, unless a key names another method. An atom's number is its place in the cell, and a bonded neighbour is any atom within about 1.3 times the sum of the covalent radii, which at a saddle can be a mere contact. Energies count from the surface before the step, with any arriving gas far away. An imaginary wavenumber is from DFT's curvature along a direction that the optimiser's model gave, so its size is a lower limit. Stiff vibrations are the harmonic ones above 1300 cm⁻¹, of the atoms around the reacting bonds alone. Bader's charges are left out where their basins were doubtful, and on a slab with covalent bonds between like atoms, where their signs can mislead. Löwdin's are on another scale, and are too positive by the electrons that their orbitals miss, as their mean shows. A slab's gap and edges are those of the whole thin slab at its k-points, surface states and underside included, so they aren't the material's own. Where a molecule has no bound empty level, its LUMO is a state of its box. The dipole is the whole cell's, and is positive where its positive end is on top.", "in_order": [{"state": "the surface before the step", "is": "a minimum", "lengths_Å": {"O128–H134": 0.96, "H138–O128": 3.86, "O130–H138": 0.96}, "stiff_vibrations_per_cm": [3813, 3833], "bonded_neighbours_Å": {"O128": "H134 0.96, In108 2.28, In115 2.31, In105 2.43", "O130": "H138 0.96, In115 2.25, In109 2.29", "H134": "O128 0.96", "H138": "O130 0.96"}, "bader_charges_e": {"O128": -1.26, "O130": -1.25, "H134": 0.57, "H138": 0.55}, "loewdin_charges_e": {"O128": -0.72, "O130": -0.76, "H134": 0.4, "H138": 0.39, "mean of all atoms": 0.03}, "gap_eV": {"r²SCAN+rVV10": 1.77, "HSE06-D3(BJ)": 2.74}, "band_edges_from_the_vacuum_eV": {"r²SCAN+rVV10": {"highest_filled": -5.77, "lowest_empty": -4.0}, "HSE06-D3(BJ)": {"highest_filled": -6.43, "lowest_empty": -3.69}}, "dipole_e_Å": 0.02}, {"state": "the arriving gas", "is": "a molecule of Si₂Cl₆", "lengths_Å": {"Si139–Cl144": 2.03}, "bonded_neighbours_Å": {"Si139": "Cl146 2.03, Cl144 2.03, Cl145 2.03, Si141 2.33", "Cl144": "Si139 2.03"}, "bader_charges_e": {"Si139": 2.27, "Cl144": -0.76}, "loewdin_charges_e": {"Si139": 0.91, "Cl144": -0.2, "mean of all atoms": 0.08}, "homo_lumo_gap_eV": {"r²SCAN+rVV10": 6.07, "HSE06-D3(BJ)": 6.81}}, {"state": "the adsorbed complex", "is": "a minimum off the path, the lowest that was found with the gas whole, which may lie at another site", "energy_eV": -1.97, "lengths_Å": {"Si139–Cl144": 2.04, "Si141–O126": 1.62, "Cl143–In113": 2.58}, "stiff_vibrations_per_cm": [3791, 3835], "bonded_neighbours_Å": {"In113": "O121 2.08, O122 2.10, O88 2.12, O94 2.21, Cl143 2.58", "O126": "Si141 1.62, In117 2.22, In106 2.32", "Si139": "Cl144 2.04, Cl146 2.05, Cl145 2.06, Si141 2.36", "Si141": "O126 1.62, Cl142 2.10, Cl140 2.32, Cl143 2.36, Si139 2.36", "Cl143": "Si141 2.36, In113 2.58", "Cl144": "Si139 2.04"}, "bader_charges_e": {"In113": 1.88, "O126": -1.53, "Si139": 2.15, "Si141": 2.4, "Cl143": -0.68, "Cl144": -0.76, "sum over the atoms from the gas": 0.07}, "loewdin_charges_e": {"In113": 1.16, "O126": -0.79, "Si139": 0.9, "Si141": 1.03, "Cl143": -0.24, "Cl144": -0.2, "mean of all atoms": 0.03}, "gap_eV": {"r²SCAN+rVV10": 1.8, "HSE06-D3(BJ)": 2.77}, "dipole_e_Å": -0.99, "other_bonds_since_the_reactants": "In113–Cl143 and O126–Si141 formed, and In113–O126 parted"}, {"state": "the path's start", "is": "a minimum", "energy_eV": -1.55, "lengths_Å": {"H134–Cl144": 2.59, "Si139–O130": 1.69, "O128–H134": 0.97, "Si139–Cl144": 2.22, "H138–O128": 2.24, "O130–H138": 0.97}, "stiff_vibrations_per_cm": [3622, 3695], "bonded_neighbours_Å": {"O128": "H134 0.97, In108 2.23, In115 2.31, In105 2.45", "O130": "H138 0.97, Si139 1.69, In115 2.46", "H134": "O128 0.97", "H138": "O130 0.97", "Si139": "O130 1.69, Cl146 2.05, Cl144 2.22, Cl145 2.34, Si141 2.35", "Cl144": "Si139 2.22"}, "bader_charges_e": {"O128": -1.28, "O130": -1.44, "H134": 0.59, "H138": 0.6, "Si139": 2.47, "Cl144": -0.77, "sum over the atoms from the gas": 0.04}, "loewdin_charges_e": {"O128": -0.72, "O130": -0.68, "H134": 0.39, "H138": 0.39, "Si139": 1.02, "Cl144": -0.35, "mean of all atoms": 0.03}, "gap_eV": {"r²SCAN+rVV10": 1.79, "HSE06-D3(BJ)": 2.76}, "dipole_e_Å": -0.83, "other_bonds_since_the_reactants": "In109–Cl145 formed, and In109–O130 parted"}, {"state": "saddle 1", "is": "a saddle", "energy_eV": -1.49, "lengths_Å": {"H134–Cl144": 2.67, "Si139–O130": 1.67, "O128–H134": 0.97, "Si139–Cl144": 2.19, "H138–O128": 1.76, "O130–H138": 0.98}, "angles_deg": {"O128–H134–Cl144": 127, "Si139–Cl144–H134": 98, "Cl144–Si139–O130": 91, "H138–O130–Si139": 109}, "imaginary_wavenumber_per_cm": 54, "stiff_vibrations_per_cm": [3376, 3715], "bonded_neighbours_Å": {"O128": "H134 0.97, In108 2.23, In105 2.34", "O130": "H138 0.98, Si139 1.67, In115 2.31", "H134": "O128 0.97", "H138": "O130 0.98", "Si139": "O130 1.67, Cl146 2.05, Cl144 2.19, Cl145 2.40, Si141 2.36", "Cl144": "Si139 2.19"}, "bader_charges_e": {"O128": -1.28, "O130": -1.46, "H134": 0.58, "H138": 0.63, "Si139": 2.48, "Cl144": -0.77}, "loewdin_charges_e": {"O128": -0.73, "O130": -0.69, "H134": 0.39, "H138": 0.39, "Si139": 1.04, "Cl144": -0.35, "mean of all atoms": 0.03}, "gap_eV": {"r²SCAN+rVV10": 1.79, "HSE06-D3(BJ)": 2.76}, "dipole_e_Å": -0.9, "other_bonds_since_the_reactants": "In109–Cl145 formed, and In109–O130 parted"}, {"state": "intermediate 1", "is": "a minimum", "energy_eV": -1.6, "lengths_Å": {"H134–Cl144": 2.83, "Si139–O130": 1.61, "O128–H134": 0.97, "Si139–Cl144": 2.1, "H138–O128": 1.1, "O130–H138": 1.29}, "other_bonds_since_the_reactants": "In104–Cl142 and In109–Cl145 formed, and In109–O130, In115–O128 and Si139–Cl145 parted"}, {"state": "intermediate 2", "is": "a minimum", "energy_eV": -1.59, "lengths_Å": {"H134–Cl144": 2.78, "Si139–O130": 1.61, "O128–H134": 0.97, "Si139–Cl144": 2.11, "H138–O128": 1.1, "O130–H138": 1.29}, "other_bonds_since_the_reactants": "In104–Cl142 and In109–Cl145 formed, and In109–O130, In115–O128 and Si139–Cl145 parted"}, {"state": "saddle 2", "is": "a saddle", "energy_eV": -1.11, "lengths_Å": {"H134–Cl144": 1.8, "Si139–O130": 1.59, "O128–H134": 1.06, "Si139–Cl144": 3.05, "H138–O128": 1.04, "O130–H138": 1.41}, "angles_deg": {"O128–H134–Cl144": 150, "Si139–Cl144–H134": 87, "Cl144–Si139–O130": 80, "H138–O130–Si139": 123}, "imaginary_wavenumber_per_cm": 81, "stiff_vibrations_per_cm": [1625, 2135, 2496], "bonded_neighbours_Å": {"O128": "H138 1.04, H134 1.06, In108 2.28, In105 2.34", "O130": "Si139 1.59, In115 2.10", "H134": "O128 1.06", "H138": "O128 1.04", "Si139": "O130 1.59, Cl146 2.03, Cl145 2.17, Si141 2.36", "Cl144": "none"}, "bader_charges_e": {"O128": -1.3, "O130": -1.54, "H134": 0.6, "H138": 0.65, "Si139": 2.48, "Cl144": -0.72}, "loewdin_charges_e": {"O128": -0.64, "O130": -0.79, "H134": 0.34, "H138": 0.38, "Si139": 1.1, "Cl144": -0.56, "mean of all atoms": 0.03}, "gap_eV": {"r²SCAN+rVV10": 1.34, "HSE06-D3(BJ)": 2.18}, "dipole_e_Å": -1.31, "other_bonds_since_the_reactants": "In104–Cl142 and In109–Cl145 formed, and In109–O130 and In115–O128 parted"}, {"state": "intermediate 3", "is": "a minimum", "energy_eV": -1.75, "lengths_Å": {"H134–Cl144": 1.89, "Si139–O130": 1.58, "O128–H134": 1.03, "Si139–Cl144": 4.96, "H138–O128": 1.01, "O130–H138": 1.56}, "other_bonds_since_the_reactants": "In104–Cl142 and In109–Cl145 formed, and In109–O130 and In115–O128 parted"}, {"state": "the path's end", "is": "no minimum, but the point to which the atoms were dragged", "energy_eV": -1.6, "lengths_Å": {"H134–Cl144": 1.51, "Si139–O130": 1.58, "O128–H134": 1.28, "Si139–Cl144": 4.79, "H138–O128": 0.99, "O130–H138": 1.63}, "other_bonds_since_the_reactants": "In109–Cl145 formed, and In109–O130 and In115–O128 parted"}, {"state": "the surface after the step", "is": "a minimum", "lengths_Å": {"Si139–O130": 1.57, "H138–O128": 0.96, "O130–H138": 2.98}, "stiff_vibrations_per_cm": [3793], "bonded_neighbours_Å": {"O128": "H138 0.96, In108 2.23, In115 2.29, In105 2.42", "O130": "Si139 1.57, In115 2.26", "H138": "O128 0.96", "Si139": "O130 1.57, Cl146 2.06, Cl145 2.07, Si141 2.34"}, "loewdin_charges_e": {"O128": -0.71, "O130": -0.79, "H138": 0.41, "Si139": 1.09, "mean of all atoms": 0.03}, "gap_eV": {"r²SCAN+rVV10": 1.79, "HSE06-D3(BJ)": 2.76}, "band_edges_from_the_vacuum_eV": {"r²SCAN+rVV10": {"highest_filled": -6.17, "lowest_empty": -4.39}, "HSE06-D3(BJ)": {"highest_filled": -6.86, "lowest_empty": -4.11}}, "dipole_e_Å": -0.39, "other_bonds_since_the_reactants": "In109–O130 parted"}, {"state": "the leaving gas", "is": "a molecule of HCl", "lengths_Å": {"H134–Cl144": 1.28}, "stiff_vibrations_per_cm": [2970], "bonded_neighbours_Å": {"H134": "Cl144 1.28", "Cl144": "H134 1.28"}, "bader_charges_e": {"H134": 0.29, "Cl144": -0.29}, "loewdin_charges_e": {"H134": 0.28, "Cl144": -0.19, "mean of all atoms": 0.05}, "homo_lumo_gap_eV": {"r²SCAN+rVV10": 7.77, "HSE06-D3(BJ)": 8.29}}]}, "structures": {"about": "Positions in Å of the reacting groups and the atoms that hold them, with the vacuum along +z. The slab is periodic in its plane, so two bonded atoms may be printed a cell apart. The minima and saddles are r²SCAN+rVV10's.", "the path's start": "In104 2.07 9.12 13.96; In105 5.39 9.39 14.07; In108 7.19 12.39 14.20; In109 -0.03 12.47 14.31; In115 3.80 12.60 14.35; O128 5.53 11.47 15.37; O130 2.84 11.12 16.05; H134 5.57 11.36 16.33; H138 3.60 10.52 15.99; Si139 2.40 11.17 17.68; Cl140 -0.66 10.05 19.42; Si141 0.99 9.43 18.40; Cl142 0.33 8.49 16.65; Cl143 1.86 7.96 19.51; Cl144 4.28 10.12 18.20; Cl145 0.45 12.19 16.91; Cl146 2.81 12.82 18.83", "saddle 1": "In104 2.09 9.11 13.97; In105 5.40 9.39 14.10; In108 7.20 12.37 14.20; In109 -0.04 12.47 14.31; In115 3.75 12.66 14.30; O128 5.69 11.30 15.43; O130 3.19 11.50 16.22; H134 5.99 11.10 16.33; H138 4.10 11.14 16.18; Si139 2.61 11.32 17.78; Cl140 -0.36 10.01 19.45; Si141 1.26 9.48 18.35; Cl142 0.56 8.56 16.60; Cl143 2.21 7.98 19.36; Cl144 4.49 10.44 18.44; Cl145 0.56 12.15 16.84; Cl146 2.63 12.92 19.06", "saddle 2": "In104 2.09 9.11 13.98; In105 5.41 9.37 14.10; In108 7.22 12.36 14.23; In109 -0.06 12.48 14.26; In115 3.70 12.72 14.23; O128 5.93 11.09 15.60; O130 3.74 11.99 16.20; H134 6.18 10.83 16.60; H138 5.01 11.48 15.91; Si139 2.93 11.61 17.51; Cl140 1.74 9.29 19.89; Si141 2.61 9.33 18.06; Cl142 1.11 8.63 16.72; Cl143 4.04 7.90 17.96; Cl144 5.76 10.82 18.35; Cl145 0.89 12.07 16.92; Cl146 3.10 12.81 19.13", "the surface after the step": "In104 2.12 9.21 14.00; In105 5.38 9.41 14.09; In108 7.17 12.40 14.21; In109 -0.05 12.48 14.23; In115 3.74 12.53 14.42; O128 5.52 11.45 15.37; O130 2.57 11.14 15.76; H138 5.49 11.34 16.33; Si139 2.00 11.15 17.23; Cl140 0.37 9.22 19.81; Si141 1.24 9.06 17.98; Cl142 -0.20 8.33 16.68; Cl143 2.74 7.68 18.05; Cl145 0.36 12.40 17.37; Cl146 3.39 11.78 18.62"}, "notes_on_the_results": {"doubts": ["The path's start lies 0.42 eV above the adsorbed complex. No path up to it was converged, so a higher saddle may lie there. Or a much easier way may start from that complex.", "By intermediate 1, In109–Cl145 formed, and Si139–Cl145 parted too. The equation doesn't show that, and the energies include it."]}, "run_times": ["search for the step's paths with the learned potential PET-MAD and D3(BJ) (146 atoms): 11,048 s on 16 vCPUs (AMD EPYC).", "first guesses at the step's saddles with the learned potential PET-MAD and D3(BJ) (146 atoms): 714 s on 16 vCPUs (AMD EPYC).", "searches for saddles and their ends with a learned potential, and not DFT, 3 runs (146 atoms): 40 to 711 s each on one shared H100.", "turning groups about their bonds, with no energies: 4 s on 4 vCPUs (AMD EPYC).", "relaxations with a learned potential, and not DFT, 2 runs (144 to 146 atoms): 31 to 44 s each on one shared H100.", "checks of the proposed structures with the learned potential PET-MAD and D3(BJ), 2 runs (146 atoms): 36 to 321 s each on 8 vCPUs (Intel Xeon).", "r²SCAN+rVV10 relaxation in our DFT code, with the learned potential PET-MAD choosing the steps, 10 runs (138 to 146 atoms): 44 to 169 s each on 16 vCPUs (AMD EPYC, Intel Xeon, Intel Xeon 6975P-C).", "r²SCAN+rVV10 single point in our DFT code, with a search for lower electronic states, 17 runs (138 to 146 atoms): 74 to 469 s each on 16 vCPUs (AMD EPYC, AMD EPYC 9755, Intel Xeon, Intel Xeon 6975P-C).", "r²SCAN+rVV10 relaxation of a molecule in our DFT code, with the learned potential PET-MAD choosing the steps, 2 runs (2 to 8 atoms): 16 to 18 s each on 8 vCPUs (AMD EPYC).", "r²SCAN+rVV10 single point of a molecule in our DFT code, with a search for lower electronic states, 2 runs (2 to 8 atoms): 15 to 25 s each on 8 vCPUs (AMD EPYC).", "r²SCAN+rVV10 search for saddles and their ends in our DFT code, with the learned potential PET-MAD choosing the steps, 3 runs (146 atoms): 826 to 8,419 s each on 16 vCPUs (Intel Xeon).", "search for the lowest product with the learned potential PET-MAD and D3(BJ) (146 atoms): 799 s on 16 vCPUs (AMD EPYC).", "relaxations with the learned potential PET-MAD and D3(BJ) (144 atoms): 268 s on 16 vCPUs (AMD EPYC).", "rev-vdW-DF2 single point in our DFT code, with a search for lower electronic states, 2 runs (138 to 144 atoms): 68 to 82 s each on 16 vCPUs (AMD EPYC).", "RPBE single point in our DFT code, with a search for lower electronic states, 2 runs (138 to 144 atoms): 53 to 80 s each on 16 vCPUs (AMD EPYC, Intel Xeon).", "HSE06-D3(BJ) single point in our DFT code, with a search for lower electronic states (144 atoms): 29 s on one H100.", "ωB97M-V single point in our DFT code, with a search for lower electronic states (144 atoms): 49 s on one H100.", "rev-vdW-DF2 single point of a molecule in our DFT code, with a search for lower electronic states, 2 runs (2 to 8 atoms): 11 to 36 s each on 8 vCPUs (AMD EPYC, Intel Xeon).", "RPBE single point of a molecule in our DFT code, with a search for lower electronic states, 2 runs (2 to 8 atoms): 5 to 17 s each on 8 vCPUs (AMD EPYC 9755, Intel Xeon).", "HSE06-D3(BJ) single point of a molecule in our DFT code, with a search for lower electronic states (8 atoms): 10 s on one H200.", "ωB97M-V single point of a molecule in our DFT code, with a search for lower electronic states (8 atoms): 16 s on one H200.", "HSE06-D3(BJ) single point of a molecule in our DFT code, with a search for lower electronic states (2 atoms): 11 s on 8 vCPUs (AMD EPYC).", "ωB97M-V single point of a molecule in our DFT code, with a search for lower electronic states (2 atoms): 33 s on 8 vCPUs (AMD EPYC).", "HSE06-D3(BJ) single point in our DFT code, with a search for lower electronic states (138 atoms): 20 s on one H200.", "ωB97M-V single point in our DFT code, with a search for lower electronic states (138 atoms): 40 s on one H200.", "rev-vdW-DF2 single points on 5 structures in our DFT code, with a search for lower electronic states (146 atoms): 742 s on 16 vCPUs (AMD EPYC 9755).", "RPBE single points on 5 structures in our DFT code, with a search for lower electronic states (146 atoms): 548 s on 16 vCPUs (AMD EPYC 9755).", "HSE06-D3(BJ) single points on 5 structures in our DFT code, with a search for lower electronic states (146 atoms): 91 s on one H100.", "ωB97M-V single points on 5 structures in our DFT code, with a search for lower electronic states (146 atoms): 199 s on one H100.", "r²SCAN+rVV10 force constants by finite differences in our DFT code, 6 runs (138 to 146 atoms): 649 to 3,317 s each on 16 vCPUs (AMD EPYC, AMD EPYC 9755, Intel Xeon).", "r²SCAN+rVV10 force constants by finite differences in our DFT code, 2 runs (2 to 8 atoms): 24 to 246 s each on 8 vCPUs (AMD EPYC, Intel Xeon).", "search for paths from the adsorbed complex with the learned potential PET-MAD and D3(BJ) (146 atoms): 3,416 s on 8 vCPUs (AMD EPYC 9755)."]}